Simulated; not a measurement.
{"material": "amorphous SiO₂/largely crystalline HfO₂ with an oxide layer of 50% Sr and 50% V", "family": "dipole layers between amorphous silica and largely crystalline hafnia", "design": {"dopant": "V", "codopant": "Sr", "share": 50}, "added_cations_1e14_per_cm2": {"Sr": 3.63, "V": 3.63}, "method": "Learned potentials made this structure. NEP89 quenched the two films, and PET-MAD relaxed them, and then, with every mass set to 25 u, melted the middle of the stack at 5000 K, held it at 3200 K for 4.5 ps, cooled it to 1400 K in 9 ps and then to 100 K, and relaxed it. r²SCAN at 500 eV (PAW, Γ point, dipole correction) then relaxed it for up to 12 steps, towards 0.12 eV/Å. Atoms tagged 0 stayed where the potentials put them, and those tagged 2 moved as one body. The undoped stacks' and crystalline oxides' values were calculated beforehand in the DFT code, with the same PAW files. A threshold shift is the vacuum step of a blank, which is the same stack with a layer of HfO₂, less this stack's.", "check_against_measurements": "This method missed its check: for six elements, differences between mean shifts were 0.32 V off, where 0.25 was allowed and predicting no change gives 0.44. That supports a large change's direction, and not its size. The other quantities are unchecked. Measured with Sr alone, in other stacks: the most negative of five caps of unknown dose (Kirsch et al., Applied Physics Letters, 2008), whose shifts were 0.25 to 0.6 V in size (Sivasubramani et al., VLSI Symposium 2007). No measured shift was compared for V.", "limits": "There is no silicon channel, gate metal or fixed charge, and the layer was put at the interface by hand. The potentials have no explicit long-range electrostatics. PET-MAD's energies favour large dipoles more than r²SCAN's do, so it probably exaggerates differences between layers. The slab's free faces can set its gap. The melt's height is fixed by an assumed volume for each oxide, which the added thickness mostly repeats.", "note": "This is one small glass. Its step scatters from glass to glass by 0.6 to 1.2 V, depending on the layer, so only the mean of many is a prediction. A state's shares are as the DFT code divides it among the atoms, and another division would give other shares.", "zero_of_the_shifts": "The blank only adds HfO₂ to HfO₂, which should shift nothing, yet its vacuum step lies 0.26 ± 0.05 V from that of the stack with no layer, for an unknown cause. So the zero of these shifts is unsure by about that much, and those from the blank were mostly more negative than the measured ones.", "threshold_shift_of_all_cells_V": {"mean": -0.648, "standard_error": 0.08, "cells": 126, "mean_from_the_stack_with_no_layer": -0.387}, "r2SCAN": {"vacuum_step_hafnia_less_silica_eV": -1.336, "slab_gap_eV": 2.224, "highest_filled_state_shares": {"Si": 0.05, "O": 0.95, "Hf": 0.0, "V": 0.0, "Sr": 0.0}, "lowest_empty_state_shares": {"Si": 0.0, "O": 0.23, "Hf": 0.03, "V": 0.74, "Sr": 0.0}, "threshold_shift_V": -0.19, "largest_force_left_eV_per_angstrom": 0.09, "dopants": {"Sr": {"effective_coordination_number": 5.05, "oxygen_bond_angstrom": 2.558, "share_of_its_oxygens_on_Si": 0.45, "share_of_its_oxygens_on_Hf": 0.45}, "V": {"effective_coordination_number": 3.94, "oxygen_bond_angstrom": 1.746, "share_of_its_oxygens_on_Si": 0.06, "share_of_its_oxygens_on_Hf": 0.72}}, "Si_O_Si_bridges": 45, "oxygens_on_one_Si": 7, "O_O_bonds": 0}, "structure_from_the_learned_potentials": {"cell_angstrom": [10.5, 10.5, 30.0], "elements": "Si Si O O Si O Si O Si Si O O O O O O Si O O Si O O Si O O O O O Si O O O O Si O O Si Si O O Si O Si Si O O Si Si O O O O O O Si O O O O O O O Si O O Si O Si Si O O Si O O O Hf Hf O Hf Hf O Hf Hf O O O O O O Hf O O O O O O O O O Hf Hf O O O Hf Hf O O O Hf O O O O Hf O Hf O O Hf Hf O Hf Hf Hf Hf O O O O O Hf O Hf O O O O O Hf O O O Hf O O O O O V Sr V O V O Sr O O O O O V Sr Sr O O", "tags": "1010111100011110001000011011000000011001111000111010100111000110000100011122122211121221221112212221211211121222212111221211212111222211212111221111111111111111111111", "positions_angstrom": [[9.89, 2.883, 12.416], [3.743, 7.962, 6.364], [0.253, 9.486, 12.524], [6.683, 7.696, 8.259], [9.478, 8.583, 12.301], [1.305, 7.884, 9.671], [6.566, 9.677, 12.08], [2.722, 5.63, 9.445], [7.82, 4.75, 7.417], [2.595, 2.684, 7.693], [5.491, 1.182, 6.53], [3.742, 1.372, 13.208], [4.817, 5.877, 12.561], [6.209, 0.591, 12.794], [6.227, 9.825, 10.489], [7.615, 5.301, 8.935], [2.109, 6.927, 8.673], [10.08, 1.79, 8.529], [6.44, 6.735, 10.691], [6.416, 6.373, 9.143], [4.412, 10.348, 8.492], [3.906, 3.559, 8.012], [4.159, 0.345, 6.956], [10.128, 1.467, 13.211], [8.104, 9.392, 12.473], [9.396, 4.462, 7.253], [5.451, 3.201, 12.682], [4.58, 1.29, 10.85], [6.806, 7.455, 6.647], [1.114, 6.364, 7.541], [6.284, 1.548, 9.026], [2.072, 2.208, 9.129], [2.573, 7.153, 5.511], [4.028, 4.717, 9.133], [5.128, 5.672, 8.48], [10.246, 2.689, 10.816], [10.418, 8.751, 9.574], [6.64, 1.864, 7.461], [7.368, 5.939, 6.391], [0.343, 4.057, 13.083], [2.912, 1.205, 14.541], [8.428, 3.498, 12.607], [0.829, 0.472, 12.707], [9.496, 8.738, 6.719], [3.752, 9.564, 6.064], [1.523, 3.654, 7.02], [5.04, 1.629, 12.358], [0.643, 1.535, 9.87], [4.668, 4.183, 10.494], [0.493, 5.216, 5.324], [7.339, 6.218, 13.025], [6.892, 3.44, 7.184], [5.835, 5.697, 20.946], [9.544, 8.254, 8.28], [1.056, 6.641, 5.949], [9.508, 8.027, 10.77], [0.196, 10.305, 9.733], [1.492, 1.05, 11.377], [3.296, 7.754, 7.928], [2.926, 1.389, 6.802], [8.011, 1.134, 7.064], [1.683, 0.212, 14.11], [4.462, 4.378, 12.072], [10.473, 7.84, 5.766], [5.292, 7.533, 6.031], [9.605, 1.288, 7.035], [10.063, 10.273, 6.654], [5.335, 0.447, 9.696], [0.107, 3.94, 6.316], [7.954, 8.522, 6.177], [10.096, 2.412, 5.927], [6.09, 6.836, 12.298], [4.879, 4.804, 18.774], [8.51, 8.94, 20.005], [1.832, 3.967, 22.859], [8.552, 0.466, 24.241], [1.995, 4.379, 14.153], [4.55, 7.472, 22.666], [3.305, 0.468, 24.251], [5.966, 2.218, 23.141], [5.837, 9.155, 21.06], [1.93, 5.684, 19.412], [4.822, 0.377, 20.511], [9.802, 3.97, 22.655], [3.016, 0.906, 19.631], [9.801, 0.469, 22.659], [4.601, 2.222, 24.617], [3.267, 5.854, 20.894], [4.551, 0.472, 22.663], [0.718, 5.718, 23.141], [3.126, 7.494, 18.988], [0.243, 3.998, 18.992], [0.434, 2.127, 21.076], [9.8, 7.47, 22.656], [1.831, 7.47, 22.861], [3.773, 5.18, 15.231], [9.849, 2.221, 24.615], [7.409, 9.219, 24.665], [7.408, 5.714, 24.67], [3.726, 0.987, 17.558], [5.966, 9.218, 23.143], [0.051, 8.326, 15.847], [7.213, 0.412, 19.762], [2.158, 2.219, 24.676], [9.765, 7.449, 20.512], [9.387, 0.33, 20.548], [6.121, 7.541, 19.035], [2.159, 9.219, 24.676], [0.202, 0.397, 19.029], [3.303, 7.468, 24.253], [7.08, 0.468, 22.849], [4.551, 3.976, 22.665], [1.831, 0.468, 22.863], [9.025, 5.99, 15.645], [0.718, 2.218, 23.145], [5.45, 2.289, 21.064], [6.681, 5.618, 18.704], [5.132, 9.936, 18.591], [9.85, 9.215, 24.615], [8.555, 7.465, 24.242], [9.384, 4.099, 20.414], [7.408, 2.216, 24.664], [1.374, 2.268, 19.3], [1.92, 9.229, 19.454], [0.717, 9.218, 23.144], [4.522, 7.512, 20.522], [7.081, 3.968, 22.851], [1.934, 1.866, 17.427], [8.032, 1.744, 17.503], [7.554, 3.858, 19.09], [7.078, 7.466, 22.857], [3.303, 3.968, 24.252], [9.85, 5.716, 24.612], [8.554, 3.966, 24.24], [5.482, 1.868, 18.553], [1.202, 6.116, 14.935], [4.6, 5.719, 24.627], [3.371, 9.227, 20.818], [2.158, 5.719, 24.672], [4.48, 4.094, 20.614], [0.41, 5.666, 21.004], [2.697, 3.669, 19.842], [4.602, 9.221, 24.622], [5.964, 5.716, 23.148], [8.526, 5.969, 19.878], [0.676, 7.466, 19.075], [8.585, 2.198, 20.331], [2.187, 2.604, 14.904], [2.369, 9.747, 17.569], [6.809, 9.252, 18.89], [0.219, 0.253, 16.543], [4.285, 4.678, 16.818], [2.954, 4.175, 12.489], [7.204, 2.06, 18.851], [2.709, 5.303, 17.537], [8.925, 5.466, 11.277], [0.427, 9.243, 21.028], [6.068, 5.32, 16.743], [5.721, 8.388, 12.618], [7.555, 9.282, 17.494], [3.824, 0.493, 15.642], [10.17, 6.947, 14.961], [2.575, 7.578, 16.462], [7.279, 4.454, 14.574], [4.296, 3.045, 16.724], [9.695, 7.29, 13.248]]}, "structure_after_r2SCAN": {"cell_angstrom": [10.5, 10.5, 30.0], "elements": "Si Si O O Si O Si O Si Si O O O O O O Si O O Si O O Si O O O O O Si O O O O Si O O Si Si O O Si O Si Si O O Si Si O O O O O O Si O O O O O O O Si O O Si O Si Si O O Si O O O Hf Hf O Hf Hf O Hf Hf O O O O O O Hf O O O O O O O O O Hf Hf O O O Hf Hf O O O Hf O O O O Hf O Hf O O Hf Hf O Hf Hf Hf Hf O O O O O Hf O Hf O O O O O Hf O O O Hf O O O O O V Sr V O V O Sr O O O O O V Sr Sr O O", "tags": "1010111100011110001000011011000000011001111000111010100111000110000100011122122211121221221112212221211211121222212111221211212111222211212111221111111111111111111111", "positions_angstrom": [[9.787, 2.722, 12.424], [3.743, 7.962, 6.364], [0.22, 9.329, 12.407], [6.683, 7.696, 8.259], [9.44, 8.422, 12.249], [1.313, 7.895, 9.668], [6.546, 9.592, 12.066], [2.721, 5.632, 9.448], [7.82, 4.75, 7.417], [2.595, 2.684, 7.693], [5.491, 1.182, 6.53], [3.814, 1.177, 13.357], [4.725, 5.805, 12.564], [6.235, 0.514, 12.792], [6.224, 9.789, 10.475], [7.615, 5.301, 8.935], [2.109, 6.927, 8.673], [10.08, 1.79, 8.529], [6.4, 6.682, 10.701], [6.416, 6.373, 9.143], [4.412, 10.348, 8.492], [3.906, 3.559, 8.012], [4.159, 0.345, 6.956], [10.006, 1.257, 13.126], [8.069, 9.23, 12.463], [9.396, 4.462, 7.253], [5.357, 3.122, 12.709], [4.568, 1.226, 10.891], [6.806, 7.455, 6.647], [1.114, 6.364, 7.541], [6.284, 1.548, 9.026], [2.072, 2.208, 9.129], [2.573, 7.153, 5.511], [4.028, 4.717, 9.133], [5.128, 5.672, 8.48], [10.214, 2.62, 10.829], [10.401, 8.72, 9.581], [6.64, 1.864, 7.461], [7.368, 5.939, 6.391], [0.234, 3.837, 13.173], [2.817, 0.929, 14.569], [8.32, 3.335, 12.589], [0.76, 0.324, 12.632], [9.496, 8.738, 6.719], [3.752, 9.564, 6.064], [1.523, 3.654, 7.02], [5.02, 1.526, 12.411], [0.633, 1.507, 9.866], [4.619, 4.146, 10.503], [0.493, 5.216, 5.324], [7.239, 6.097, 13.038], [6.892, 3.44, 7.184], [5.461, 5.126, 21.032], [9.544, 8.254, 8.28], [1.056, 6.641, 5.949], [9.465, 7.912, 10.708], [0.136, 10.283, 9.729], [1.473, 0.978, 11.359], [3.296, 7.754, 7.928], [2.926, 1.389, 6.802], [8.011, 1.134, 7.064], [1.612, 0.005, 13.997], [4.369, 4.297, 12.08], [10.473, 7.84, 5.766], [5.292, 7.533, 6.031], [9.605, 1.288, 7.035], [10.063, 10.273, 6.654], [5.338, 0.435, 9.703], [0.107, 3.94, 6.316], [7.954, 8.522, 6.177], [10.096, 2.412, 5.927], [6.015, 6.755, 12.3], [4.595, 4.154, 18.868], [8.145, 8.348, 20.079], [1.436, 3.402, 22.943], [8.156, -0.1, 24.325], [1.918, 4.114, 14.197], [4.154, 6.906, 22.75], [2.909, -0.097, 24.335], [5.57, 1.652, 23.224], [5.462, 8.593, 21.143], [1.574, 5.144, 19.445], [4.458, -0.181, 20.598], [9.407, 3.405, 22.739], [2.71, 0.422, 19.698], [9.406, -0.097, 22.743], [4.205, 1.656, 24.701], [2.898, 5.316, 20.932], [4.155, -0.094, 22.747], [0.323, 5.153, 23.225], [2.772, 6.966, 19.041], [-0.104, 3.436, 19.041], [0.076, 1.599, 21.138], [9.404, 6.904, 22.74], [1.435, 6.904, 22.945], [3.656, 4.794, 15.326], [9.453, 1.655, 24.699], [7.013, 8.654, 24.749], [7.013, 5.148, 24.754], [3.439, 0.48, 17.624], [5.57, 8.653, 23.227], [-0.176, 8.018, 15.817], [6.888, -0.163, 19.84], [1.762, 1.653, 24.76], [9.416, 6.88, 20.609], [9.03, -0.245, 20.614], [5.734, 6.973, 19.127], [1.764, 8.653, 24.759], [-0.115, -0.171, 19.106], [2.908, 6.903, 24.336], [6.685, -0.098, 22.933], [4.155, 3.41, 22.749], [1.435, -0.097, 22.946], [8.942, 5.664, 15.505], [0.322, 1.652, 23.228], [5.072, 1.729, 21.123], [6.37, 5.044, 18.898], [4.779, 9.397, 18.687], [9.454, 8.649, 24.699], [8.159, 6.899, 24.326], [9.064, 3.508, 20.488], [7.012, 1.65, 24.748], [1.047, 1.718, 19.366], [1.541, 8.677, 19.495], [0.321, 8.652, 23.228], [4.138, 6.975, 20.598], [6.685, 3.403, 22.934], [1.637, 1.368, 17.485], [7.894, 1.094, 17.632], [7.316, 3.278, 19.104], [6.682, 6.9, 22.941], [2.908, 3.402, 24.336], [9.454, 5.15, 24.696], [8.158, 3.4, 24.324], [5.264, 1.304, 18.525], [1.155, 5.888, 14.929], [4.205, 5.153, 24.711], [2.981, 8.694, 20.871], [1.762, 5.153, 24.756], [4.093, 3.53, 20.704], [0.061, 5.101, 21.079], [2.327, 3.147, 19.907], [4.207, 8.655, 24.705], [5.568, 5.15, 23.232], [8.166, 5.395, 20.037], [0.313, 6.914, 19.16], [8.213, 1.621, 20.462], [2.092, 2.326, 14.935], [2.082, 9.245, 17.643], [6.454, 8.673, 18.992], [-0.066, -0.16, 16.594], [4.062, 4.173, 16.928], [2.868, 4.056, 12.513], [6.961, 1.475, 18.902], [2.476, 4.799, 17.602], [8.858, 5.312, 11.306], [0.053, 8.683, 21.109], [5.839, 4.837, 16.904], [5.664, 8.319, 12.6], [7.153, 8.676, 17.574], [3.564, 0.065, 15.697], [10.083, 6.663, 14.885], [2.59, 7.145, 16.515], [7.088, 4.291, 14.553], [4.029, 2.548, 16.781], [9.664, 7.105, 13.168]]}, "run_times": ["melt and quench of 2 cells with the learned potential PET-MAD, 64 runs (166 atoms): 2,007 to 5,670 s each on 4 vCPUs (AMD EPYC, Intel Xeon).", "r²SCAN relaxation, 128 runs (166 atoms): 115 to 1,144 s each on 16 vCPUs (AMD EPYC, Intel Xeon).", "HSE06 single point, 4 runs (166 atoms): 723 to 1,045 s each on 16 vCPUs (AMD EPYC, Intel Xeon)."]}